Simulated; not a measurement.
{"material": "Rh(111) on Si₃N₄(0001) (β-silicon nitride structure)", "family": "metal films on covalent crystals", "design": {"metal": "Rh(111)", "substrate": "Si3N4(0001)"}, "interface": "Rh(111) on Si₃N₄(0001) (β-silicon nitride structure)", "metal_structure": "fcc", "model": "A clean film on a clean face, at 0 K. It is strained to a common cell with at least six of its atoms to a layer, and never to a smaller one or a multiple of that, even where the two lattices match, so it usually meets the face at many different sites. The work of adhesion is the work to part them, or twice the metal's surface energy if that is less. The contact angle follows from it by the Young–Dupré equation.", "method": "r²SCAN+rVV10 with PAW at 450 eV, in the DFT code. The learned potential PET-MAD searched for the face's reconstruction and the film's placing, and DFT relaxed the lowest that it found, with the ceramic's lower half held and the film's outer layers rigid. There is no dipole correction. Each material's crystal and surface energy, and an insulator's band edges, were calculated once beforehand, and aren't among this design's timed runs.", "check_against_measurements": {"summary": "This method failed its check. The work of adhesion was compared with published wetting, mostly read at second hand. Nearly all is of liquid drops, whose works were divided by 0.78, the median ratio of the liquids' measured tensions to the calculated surface energies. On 27 pairs, changes were 0.65 J/m² off, where 0.45 was allowed and predicting none gives 0.61, and the values were 0.7 J/m² too high on average, perhaps because the measured faces were oxidised. Changes of metal on one crystal were 0.44 off, against 0.70, and changes of crystal 0.92, against 0.36. The angle was not scored, and the height and the barrier are unchecked. Only six of the listed crystals were compared, and no film of Sb, Bi or a compound.", "properties": {}}, "known_limit": "The work to part is the strained film's, while the metal's surface energy is the unstrained one. The contact angle, the cap on the work of adhesion and any interface energy therefore mix the two, and may be biased where the strain changes the film's area by over 5%, as it does in this cell. The size of that bias wasn't calculated.", "caution": "Some of these results are doubtful; see the notes after them.", "work_of_adhesion_J_per_m2": 2.71, "work_to_part_J_per_m2": 2.71, "work_to_part_before_sides_relax_J_per_m2": 4.49, "work_to_part_by_PET_MAD_J_per_m2": 2.21, "given_back_as_sides_relax_J_per_m2": {"film": 0.62, "ceramic": 1.15}, "contact_angle_degrees": 89, "metal_surface_energy_J_per_m2": 2.67, "ceramic_surface_energy_mean_of_both_faces_J_per_m2": 3.14, "first_layer_above_highest_ceramic_atom_angstrom": 1.79, "first_layer_to_nearest_ceramic_atom": {"Rh–Si": {"least_angstrom": 2.33, "mean_angstrom": 2.68, "film_atoms": 9, "film_atoms_near_the_least": 6, "near_means_within_angstrom": 0.35}, "Rh–N": {"least_angstrom": 2.05, "mean_angstrom": 2.54, "film_atoms": 9, "film_atoms_near_the_least": 5, "near_means_within_angstrom": 0.35}}, "in_the_top_angstrom_of_a_cell_of_the_bare_face": "4 N and 3 Si", "area_angstrom2": 50.0, "film_principal_strains": [-0.0549, -0.0549], "angle_as_laid_between_film_shortest_in_plane_bond_and_face_shortest_repeat_degrees": 0.0, "k_mesh": [4, 4, 1], "electron_barrier_with_HSE06_edges_eV": 4.04, "ceramic_HSE06_gap_on_its_mesh_eV": 5.77, "barrier_range_over_the_middle_atoms_eV": 0.64, "barrier_definition": "The bulk's HSE06 conduction edge, lined up on the electrostatic potential at the slab's middle atoms, less the slab's r²SCAN+rVV10 Fermi level. The range is the span of those atoms' line-ups. That span is between single sites of a thin, relaxed slab, and isn't the mean's error. In 173 test designs the innermost atoms alone moved the mean by at most about 0.25 eV.", "bulk_HSE06_and_r2SCAN_edges_seconds_on_16_CPUs": 40, "structure_relaxed_by_PET_MAD": {"cell_angstrom": [[7.595, 0.0, 0.0], [-3.798, 6.578, 0.0], [0.0, 0.0, 27.808]], "elements": ["Si", "Si", "Si", "N", "N", "N", "N", "Si", "Si", "Si", "N", "N", "N", "N", "Si", "Si", "Si", "N", "N", "N", "N", "Si", "Si", "Si", "N", "N", "N", "N", "Si", "Si", "Si", "N", "N", "N", "N", "Si", "Si", "Si", "N", "N", "N", "N", "Rh", "Rh", "Rh", "Rh", "Rh", "Rh", "Rh", "Rh", "Rh", "Rh", "Rh", "Rh", "Rh", "Rh", "Rh", "Rh", "Rh", "Rh", "Rh", "Rh", "Rh", "Rh", "Rh", "Rh", "Rh", "Rh", "Rh", "Rh", "Rh", "Rh", "Rh", "Rh", "Rh", "Rh", "Rh", "Rh"], "positions_angstrom": [[-2.221, 4.94, 6.086], [-0.219, 2.885, 6.134], [3.218, 6.413, 6.392], [1.299, 0.071, 6.286], [6.45, 1.471, 6.015], [3.501, 4.756, 5.941], [-0.791, 4.268, 5.5], [5.332, 1.457, 7.413], [3.554, 3.791, 7.425], [2.172, 1.129, 7.339], [1.731, 6.329, 7.454], [-2.39, 4.229, 7.655], [1.021, 2.484, 7.339], [3.681, 2.038, 7.194], [-1.591, 5.059, 8.875], [0.212, 2.671, 8.875], [1.379, 5.426, 8.875], [2.391, 0.204, 8.875], [6.223, 1.969, 8.875], [2.779, 4.405, 8.875], [0.0, 4.385, 8.875], [5.375, 1.508, 10.299], [3.616, 3.923, 10.337], [2.433, 1.163, 10.349], [1.408, 6.359, 10.349], [-2.387, 4.605, 10.346], [1.019, 2.166, 10.314], [3.798, 2.202, 10.299], [-1.475, 5.055, 11.712], [0.195, 2.666, 11.759], [1.458, 5.448, 11.85], [2.423, 0.196, 11.762], [6.166, 2.119, 11.686], [2.834, 4.402, 11.824], [0.085, 4.373, 11.902], [5.496, 1.597, 13.192], [3.667, 4.155, 13.346], [1.607, 0.305, 13.319], [1.544, 6.501, 13.161], [-2.428, 5.069, 13.183], [0.741, 1.832, 13.177], [4.028, 2.464, 13.504], [2.091, 11.054, 15.104], [4.63, 6.714, 15.697], [7.152, 11.016, 15.645], [3.338, 8.766, 14.822], [9.634, 6.483, 15.141], [4.591, 10.877, 15.735], [8.415, 8.804, 15.543], [7.154, 6.589, 15.668], [6.012, 8.814, 14.578], [3.497, 11.795, 17.939], [6.03, 7.426, 17.853], [0.978, 11.776, 17.87], [4.793, 9.584, 17.921], [3.488, 7.427, 17.927], [6.024, 11.81, 17.862], [2.327, 9.623, 17.388], [8.591, 7.431, 17.79], [7.335, 9.596, 17.895], [8.568, 5.94, 20.121], [7.302, 8.133, 20.121], [6.036, 5.94, 20.121], [6.036, 10.325, 20.121], [4.77, 8.133, 20.121], [3.504, 5.94, 20.121], [3.504, 10.325, 20.121], [2.238, 8.133, 20.121], [0.973, 10.325, 20.121], [2.238, 11.056, 22.308], [4.77, 6.671, 22.308], [7.302, 11.056, 22.308], [3.504, 8.864, 22.308], [9.834, 6.671, 22.308], [4.77, 11.056, 22.308], [8.568, 8.864, 22.308], [7.302, 6.671, 22.308], [6.036, 8.864, 22.308]]}, "structure_relaxed_by_DFT": {"cell_angstrom": [[7.595, 0.0, 0.0], [-3.798, 6.578, 0.0], [0.0, 0.0, 27.808]], "elements": ["Si", "Si", "Si", "N", "N", "N", "N", "Si", "Si", "Si", "N", "N", "N", "N", "Si", "Si", "Si", "N", "N", "N", "N", "Si", "Si", "Si", "N", "N", "N", "N", "Si", "Si", "Si", "N", "N", "N", "N", "Si", "Si", "Si", "N", "N", "N", "N", "Rh", "Rh", "Rh", "Rh", "Rh", "Rh", "Rh", "Rh", "Rh", "Rh", "Rh", "Rh", "Rh", "Rh", "Rh", "Rh", "Rh", "Rh", "Rh", "Rh", "Rh", "Rh", "Rh", "Rh", "Rh", "Rh", "Rh", "Rh", "Rh", "Rh", "Rh", "Rh", "Rh", "Rh", "Rh", "Rh"], "positions_angstrom": [[-2.221, 4.94, 6.086], [-0.219, 2.885, 6.134], [3.218, 6.413, 6.392], [1.299, 0.071, 6.286], [6.45, 1.471, 6.015], [3.501, 4.756, 5.941], [-0.791, 4.268, 5.5], [5.332, 1.457, 7.413], [3.554, 3.791, 7.425], [2.172, 1.129, 7.339], [1.731, 6.329, 7.454], [-2.39, 4.229, 7.655], [1.021, 2.484, 7.339], [3.681, 2.038, 7.194], [-1.591, 5.059, 8.875], [0.212, 2.671, 8.875], [1.379, 5.426, 8.875], [2.391, 0.204, 8.875], [6.223, 1.969, 8.875], [2.779, 4.405, 8.875], [0.0, 4.385, 8.875], [5.379, 1.51, 10.299], [3.622, 3.929, 10.332], [2.443, 1.162, 10.348], [1.404, 6.362, 10.347], [-2.381, 4.604, 10.35], [1.03, 2.164, 10.31], [3.804, 2.206, 10.3], [-1.46, 5.048, 11.716], [0.205, 2.659, 11.755], [1.453, 5.452, 11.854], [2.454, 0.19, 11.758], [6.185, 2.106, 11.676], [2.845, 4.426, 11.809], [0.099, 4.365, 11.894], [5.52, 1.596, 13.184], [3.666, 4.171, 13.329], [1.661, 0.301, 13.336], [1.537, 6.5, 13.186], [-2.404, 5.066, 13.192], [0.75, 1.819, 13.168], [4.077, 2.489, 13.496], [2.099, 11.084, 15.128], [4.634, 6.753, 15.664], [7.153, 11.062, 15.613], [3.388, 8.815, 14.806], [9.648, 6.548, 15.167], [4.601, 10.946, 15.618], [8.438, 8.867, 15.527], [7.148, 6.642, 15.583], [6.055, 8.87, 14.473], [3.417, 11.785, 17.824], [5.957, 7.42, 17.803], [0.891, 11.784, 17.798], [4.704, 9.576, 17.778], [3.415, 7.407, 17.819], [5.941, 11.786, 17.776], [2.205, 9.6, 17.513], [8.497, 7.404, 17.757], [7.233, 9.585, 17.798], [8.489, 5.934, 20.035], [7.224, 8.127, 20.035], [5.958, 5.934, 20.035], [5.958, 10.319, 20.035], [4.692, 8.127, 20.035], [3.426, 5.934, 20.035], [3.426, 10.319, 20.035], [2.16, 8.127, 20.035], [0.894, 10.319, 20.035], [2.16, 11.05, 22.222], [4.692, 6.665, 22.222], [7.224, 11.05, 22.222], [3.426, 8.858, 22.222], [9.755, 6.665, 22.222], [4.692, 11.05, 22.222], [8.489, 8.858, 22.222], [7.224, 6.665, 22.222], [5.958, 8.858, 22.222]]}, "notes_on_the_results": {"warnings": ["The first layer has been pulled out of shape. For 1 of its 9 Rh, the nearest atom of the film's other layers is 3.60 Å away, against 2.63 Å as it was laid. Parting the film just behind that layer wasn't calculated.", "Relaxed from where they part, the two sides would give 2.82 J/m². The work to part is less, since a side lies lower when it's relaxed as it was first made."]}, "run_times": ["search of a film's placings with PET-MAD (78 atoms): 118 s on 16 vCPUs (AMD EPYC).", "r²SCAN+rVV10 relaxation of a slab, 5 runs (36 to 78 atoms): 33 to 1,276 s each on 16 vCPUs (AMD EPYC, Intel Xeon).", "r²SCAN+rVV10 levels of a slab (78 atoms): 65 s on 16 vCPUs (AMD EPYC)."]}